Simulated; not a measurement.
{"formula": "ZnWN2", "space_group": "P6_3/mmc", "property": "spin–orbit splittings at the band edges", "method": {"name": "r²SCAN with spin–orbit coupling", "program": "dft", "known_error": "In our tests on 11 semiconductors with no atom heavier than tellurium, r²SCAN's split-off energies were typically 5% under the measured ones (in Carrier and Wei, arXiv:cond-mat/0403409), while its gaps are usually too narrow, and its spin splittings have had only one test against measurement (Sakano et al., arXiv:1205.3005)."}, "notes": ["The bands, and so the gap, were made self-consistent with spin–orbit coupling, with no atom moved.", "The crystal has an inversion, which with time reversal keeps every level twofold, so no band's spins are split.", "Coordinates of k are in the reciprocal axes of the conventional cell."], "caution": "The crystal's structure or ground state is in some doubt; see the notes after the results.", "values": {"r²SCAN_gap_without_the_coupling_eV": 0.5, "r²SCAN_gap_with_the_coupling_eV": 0.49, "valence_top_at": "Γ", "conduction_bottom_at": "near k = (0.15, 0.15, 0)", "valence_spin_splitting_meV": 0, "valence_spin_splitting_coefficient_α_eV_Å": 0, "conduction_spin_splitting_meV": 0, "conduction_spin_splitting_coefficient_α_eV_Å": 0}, "structure": {"cell": {"a": 2.904, "c": 10.768}, "sites": [["Zn", "2a", 0, 0, 0], ["W", "2c", "1/3", "2/3", 0.25], ["N", "4f", "1/3", "2/3", 0.6294]], "relaxed_in": "r²SCAN", "starting_structure": "a calculated one from the Open Quantum Materials Database"}, "ground_state": {"method": "r²SCAN", "program": "dft", "energy_above_hull_meV_per_atom": 35, "magnetic_order": "none"}, "notes_on_the_results": {"notes": ["Without the coupling, neither edge is a threefold level that lies clear of the other bands, so no split-off energy is given.", "The remaining notes are on the crystal's structure and ground state.", "Another structure of this formula, one built by analogy with a form of ZnMoN₂, in space group P6_3mc, lies 24 meV per atom below the crystal.", "In r²SCAN, a gap as narrow as this crystal's is often half the real one, or less."]}, "run_times": {"this_property": ["r²SCAN+SOC single point with band energies (8 atoms, 243 k-points, with a search for the band edges over many further k-points): 6 s on 16 vCPUs (AMD EPYC)."]}}